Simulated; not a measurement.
{"formula": "DyFeO3", "space_group": "Pnma", "property": "relaxed structure and ground state", "method": {"name": "PBE+D3", "program": "our DFT code", "in_general": "The crystal is relaxed with density functional theory in our DFT code, a plane-wave PAW code, using PBE+D3, with spin. That is PBE, a GGA functional, with the D3(BJ) correction for dispersion forces. DFT starts from a learned potential's guess (PET-MAD or PET-OMat) where that lies near the starting structure, and from the starting structure too where the guess goes far. A few collinear magnetic orders are tried wherever a moment survives, and the relaxation keeps the starting symmetry unless such an order lowers it. All this is at 0 K, for perfectly ordered crystals, without zero-point energy, spin–orbit coupling or a Hubbard U.", "caveats": ["Holding 4f in the core can leave false steps in formation energy against La and Lu, which keep it in the valence. We haven't measured them in PBE+D3. A frozen 4f shell overstates the lanthanides' contraction. In our r²SCAN tests against measured cells, insulators' volumes were typically 2% too large with Pr or Nd and 1 to 2% too small with Dy to Tm, against 0.5% too large with Y, La or Lu.", "Our PAW files hold the 4f electrons of Dy in the core, as those of a trivalent ion, so its 4f moments and levels are left out unless a method treats that shell by name."]}, "notes": ["Dy is calculated as trivalent, with its 4f electrons held in the core, so their moment and levels are left out. Its PAW file is pslibrary's, regenerated by Quantum ESPRESSO 7.5's atomic code with an added f projector that was set by agreement with VASP.", "Holding 4f in the core can leave false steps in formation energy against La and Lu, which keep it in the valence. We haven't measured them in PBE+D3. A frozen 4f shell overstates the lanthanides' contraction. In our r²SCAN tests against measured cells, insulators' volumes were typically 2% too large with Pr or Nd and 1 to 2% too small with Dy to Tm, against 0.5% too large with Y, La or Lu."], "structure": {"cell": {"a": 5.634, "b": 7.576, "c": 5.247}, "sites": [["Dy", "4c", 0.0737, 0.25, 0.479], ["Fe", "4a", 0, 0, 0], ["O", "4c", 0.461, 0.25, 0.6132], ["O", "8d", 0.1935, 0.5575, 0.6915]], "relaxed_in": "PBE+D3", "starting_structure": "a measured one from the Crystallography Open Database", "before_relaxation": {"space_group": "Pnma", "cell": {"a": 5.596, "b": 7.629, "c": 5.301}, "sites": [["Dy", "4c", 0.0666, 0.25, 0.4828], ["Fe", "4a", 0, 0, 0], ["O", "4c", 0.4626, 0.25, 0.6081], ["O", "8d", 0.1967, 0.5557, 0.6925]]}}, "values": {"volume_Å3_per_atom": 11.2, "density_g_per_cm3": 7.9, "formation_energy_eV_per_atom": -2.497, "band_gap_eV": 0.52, "least_direct_gap_eV": 0.52, "magnetic_order_without_4f_moments": "antiferromagnetic", "net_spin_moment_without_4f_moments_μB_per_formula_unit": 0.0, "largest_atomic_spin_moment_without_4f_moments_μB": 3.51}, "measured": ["Measured at 293 K: a = 5.596 Å, b = 7.629 Å and c = 5.301 Å (Streltsov and Ishizawa, Acta Crystallographica B, 1999; COD 2003125). The relaxed volume is 1.0% smaller. In the measured cell, the relaxed fractional coordinates put every atom within 0.05 Å of its measured place."], "notes_on_the_results": {"notes": ["Relaxed DyFeO₃: space group Pnma, 20 atoms in the primitive cell, 11.20 Å³ per atom, 7.90 g/cm³", "Neighbours: Dy has 8 O at 2.23 to 2.67 Å [1 more O at 3.17 Å]. Fe has 6 O (4 at 2.00 and 2 at 2.04 Å) [FeO₆ octahedron]. O1 has 2 Fe at 2.00 Å (143° apart) and 2 Dy at 2.23 and 2.29 Å. O2 has 2 Fe at 2.00 and 2.04 Å (144° apart) and 3 Dy (1 at 2.28, 1 at 2.47 and 1 at 2.67 Å). The shortest Dy–Fe distance is 3.06 Å, Dy–Dy 3.70 Å and Fe–Fe 3.79 Å.", "Formation energy: −2.497 eV per atom, from hcp Dy (space group P6_3/mmc), ferromagnetic bcc Fe (space group Im-3m) and O₂ molecules.", "Magnetism: antiferromagnetic, with no net moment. Spins are opposed in all of the Fe–Fe pairs at 3.79 Å and in all at 3.85 Å. The spins form alternating (110) layers, 2.3 Å apart. The pairs that O bridges at over 140° are Fe–O–Fe at 3.79 Å (143°) and 3.85 Å (144°), all opposed. The moments within atomic spheres, whose radii are about 0.4 of each atom's shortest bond and so grow with it, are Fe ±3.51 μB. Dy's 4f moment is left out, since its 4f electrons are held in the core.", "This is the lowest state found from 30 collinear starts. On one structure close to the final one, rougher runs with fewer k-points give the states these energies in meV per Fe, by the share of Fe–Fe pairs that are opposed: this order (all at 3.79 Å and all at 3.85 Å), −219; none at 3.79 Å and all at 3.85 Å, −124; half at 3.79 Å and half at 3.85 Å, −63; none at 3.79 Å and half at 3.85 Å, −51; parallel, 0. With each relaxed and with the full k-points, this state lies 154 meV per Fe below parallel spins. The list leaves out further states, from −41 up. In the list, the states at −124, −63, −51 and 0 are metals.", "Band gap (PBE+D3): 0.52 eV, direct, at the zone-boundary point k = (0, 0.5, 0.5). Here k is in the reciprocal axes of the conventional cell."]}, "run_times": {"this_calculation": ["Our DFT code, PBE+D3 single point, 22 runs (20 atoms): from 11 s (96 k-points, light settings) to 48 s (96 k-points, spin-polarised, light settings) on 4 vCPUs (Intel Xeon), summing to 13 min.", "Our DFT code, PBE+D3 single point, 19 runs (spin-polarised): from 10 s (20 atoms, 96 k-points, light settings) to 3.1 min (40 atoms, 48 k-points, light settings) on 16 vCPUs, summing to 10 min.", "Our DFT code, PBE+D3 relaxation, 4 runs (20 atoms, spin-polarised): from 52 s (96 k-points, 7 steps) to 5.1 min (200 k-points, 11 steps) on 16 vCPUs, summing to 9.8 min.", "Our DFT code, PBE+D3 single point with band energies, 2 runs (20 atoms, 180 k-points, spin-polarised): 22 s (bands at 166 k-points) and 29 s (bands at 28 k-points) on 16 vCPUs.", "s-dftd3, D3 dispersion energies at several volumes (20 atoms): 2 s on 4 vCPUs (AMD EPYC).", "Together these used 6.4 vCPU-hours."]}}